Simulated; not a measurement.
{"formula": "Cr2Fe3Ge2", "space_group": "R3m", "property": "magnetic moments under pressure", "method": {"name": "r²SCAN, from cells of slightly less and more volume with the shape and atoms relaxed, at 0 K", "program": "dft", "known_error": "In our tests of r²SCAN on three strongly magnetic metals, the net moment's fall with pressure was within 12% of the measured one in two of them, but three times too small in YFe₂, and in 29 crystals whose d ln m/d ln V was 1 or more, another meta-GGA found no magnetic order in half, and typically differed by a factor of two in the rest."}, "notes": ["The remaining notes are on the crystal's structure and ground state.", "r²SCAN puts the magnetic metals Cr, Fe and Co too low in energy beside many of their compounds, so one that has been made can seem unstable, most of all where that element is among its competing phases.", "r²SCAN can give a metal moments that are too large, or that the real one lacks, and can choose the wrong order."], "caution": "The crystal's structure or ground state is in some doubt; see the notes after the results.", "values": {"log_moment_slope_with_log_volume": 0.83, "hydrostatic_bulk_modulus_GPa": 112}, "structure": {"cell": {"a": 4.092, "c": 19.329}, "sites": [["Cr", "3a", 0, 0, 0], ["Cr", "3a", 0, 0, 0.4382], ["Fe", "3a", 0, 0, 0.1406], ["Fe", "3a", 0, 0, 0.5716], ["Fe", "3a", 0, 0, 0.8602], ["Ge", "3a", 0, 0, 0.2665], ["Ge", "3a", 0, 0, 0.7252]], "relaxed_in": "r²SCAN", "starting_structure": "a calculated one from the Open Quantum Materials Database"}, "ground_state": {"method": "r²SCAN", "program": "dft", "energy_above_hull_meV_per_atom": 83, "magnetic_order": "ferrimagnetic", "kind_of_order_is_decided_in_this_method": false}, "notes_on_the_results": {"notes": ["With 2% less and more volume (steps of 0.02 in ln V), and the shape and atoms relaxed, in the same magnetic order, the pressure changes by +2.35 and −2.14 GPa, which is a bulk modulus of 112 GPa. Each 1% of volume changes a by 0.24% and c by 0.51%.", "The integral of the spin density's size, which is 2.16 μB per atom, changes by −1.69% when squeezed and by +1.62% when stretched, so d ln m/d ln V is 0.83. The net moment changes by −0.050 and +0.047 μB per formula unit.", "The remaining notes are on the crystal's structure and ground state.", "The crystal's relaxation moved far from the starting structure.", "The magnetic order is undecided, since the lowest states are too close to rank with confidence."]}, "run_times": {"this_property": ["r²SCAN relaxation in a fixed cell, 5 runs (7 atoms, 1,323 k-points, spin-polarised): from 29 s (2 steps) to 1.7 min (4 steps) on 16 vCPUs (Intel Xeon), summing to 5.0 min."]}}